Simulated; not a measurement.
{"formula": "C14H32N6", "space_group": "P-1", "property": "relaxed structure and formation energy", "method": {"name": "r²SCAN+rVV10", "program": "dft", "known_error": "On molecular and organic crystals with hydrogen in our tests, none with a Hubbard U, it put 14 formation energies 0.1 eV per atom below their measured enthalpies, and made volumes 5% too small, on average. Its competing phases and elements may have used any of our builds. Put on one zero, their energies agreed within 0.13 meV per atom in nine of ten, but about one magnetic run in fifty ended in another state."}, "notes": ["The hull is built from a list of measured and predicted phases of these elements, in the same method. Most of those were relaxed by a learned potential and then loosely by DFT, which in a few left the potential's cell as it was.", "The formation energy leaves out zero-point energy, which matters with so much hydrogen, and in our tests those of compounds rich in N–H bonds lay 0.06 to 0.19 eV per atom below their measured enthalpies.", "The cohesive energy is relative to free atoms, and not to free molecules.", "An organic compound can lie far above the hull and still keep, since its bonds change only over high barriers.", "The groups are judged by their atoms' distances, and leave out bonds to metals.", "A label such as C1 counts that element's sites, in the structure's order.", "The formation energy is relative to graphite, H₂ molecules and N₂ molecules.", "Our list of phases has no other structure of this formula, so none was compared.", "In a crystal of molecules, the gap in r²SCAN+rVV10 was typically 35 to 45% narrower than by G₀W₀ in our tests."], "values": {"formation_energy_eV_per_atom": -0.106, "energy_above_hull_meV_per_atom": 149, "cohesive_energy_eV_per_atom": 4.17, "band_gap_eV": 4.13, "gap_is_direct": false, "least_direct_gap_eV": 4.32, "density_g_per_cm3": 1.25, "volume_Å3_per_atom": 7.24, "magnetic_order": "none", "covalent_groups_of_non_metals_per_formula_unit": {"C14H32N6": 1}, "dimensions_of_bonding": 0, "is_polar": false, "nearest_neighbours_Å": {"H–N": 1.02, "C–H": 1.09, "C–N": 1.45}, "neighbours": {"C1, C2, C3, C4, C5, C6 and C7": "2 H at 1.09 to 1.11 Å (106 to 108° apart), 1 N at 1.45 to 1.47 Å and 1 C at 1.52 to 1.53 Å (N–C–C 110 to 116°)", "H1, H2, H3, H4, H5, H8, H9, H10, H11, H12, H13, H14, H15 and H16": "1 C at 1.09 to 1.11 Å", "H6": "1 N at 1.02 Å", "H7": "1 N at 1.02 Å, facing 1 N at 2.05 Å (N–H···N 157°)", "N1 and N3": "1 H at 1.02 Å and 2 C at 1.45 to 1.47 Å (C–N–C 115 to 117°)", "N2": "3 C (1 at 1.45, 1 at 1.46 and 1 at 1.47 Å)"}, "lowest_mixture_of_other_formulas": [{"formula": "NH3", "space_group": "P2_13", "share_of_atoms": 0.462, "formation_energy_eV_per_atom": -0.365, "structure_is_from": "the Materials Project"}, {"formula": "CH4", "space_group": "I-43m", "share_of_atoms": 0.337, "formation_energy_eV_per_atom": -0.258, "structure_is_from": "the Materials Project"}, {"formula": "C", "share_of_atoms": 0.202}], "energy_above_that_mixture_meV_per_atom": 149}, "structure": {"cell": {"a": 6.14, "b": 6.347, "c": 10.465, "alpha": 98.66, "beta": 92.85, "gamma": 109.96}, "sites": [["C", "2i", 0.0273, 0.4737, 0.0665], ["C", "2i", 0.0383, 0.8054, 0.3427], ["C", "2i", 0.1775, 0.6599, 0.2898], ["C", "2i", 0.3521, 0.1814, 0.4091], ["C", "2i", 0.4047, 0.0402, 0.8444], ["C", "2i", 0.4364, 0.7105, 0.1192], ["C", "2i", 0.423, 0.7586, 0.6564], ["H", "2i", 0.0246, 0.804, 0.4465], ["H", "2i", 0.0822, 0.3233, 0.0524], ["H", "2i", 0.0958, 0.4829, 0.305], ["H", "2i", 0.1318, 0.5752, 0.8851], ["H", "2i", 0.1403, 0.267, 0.7058], ["H", "2i", 0.1683, 0.0374, 0.2294], ["H", "2i", 0.1767, 0.9093, 0.6806], ["H", "2i", 0.2423, 0.0243, 0.8888], ["H", "2i", 0.2847, 0.6376, 0.5837], ["H", "2i", 0.3523, 0.7289, 0.3421], ["H", "2i", 0.3361, 0.3437, 0.4518], ["H", "2i", 0.3687, 0.0958, 0.4903], ["H", "2i", 0.4307, 0.6612, 0.0141], ["H", "2i", 0.4412, 0.6634, 0.734], ["H", "2i", 0.4875, 0.9395, 0.8918], ["H", "2i", 0.5155, 0.6032, 0.1642], ["N", "2i", 0.1373, 0.0421, 0.3243], ["N", "2i", 0.1994, 0.6685, 0.1514], ["N", "2i", 0.3506, 0.9481, 0.7057]], "relaxed_in": "r²SCAN+rVV10", "before_relaxation": {"source": "a measured one from the Crystallography Open Database", "space_group": "P-1", "cell": {"a": 6.273, "b": 6.499, "c": 10.715, "alpha": 99.75, "beta": 93.11, "gamma": 110.41}, "sites": [["C", "2i", 0.0265, 0.4751, 0.0649], ["C", "2i", 0.0377, 0.8056, 0.3378], ["C", "2i", 0.1748, 0.664, 0.2862], ["C", "2i", 0.3489, 0.1779, 0.4061], ["C", "2i", 0.4117, 0.0436, 0.8424], ["C", "2i", 0.4308, 0.7106, 0.1208], ["C", "2i", 0.4313, 0.7622, 0.658], ["H", "2i", 0.0293, 0.8037, 0.4296], ["H", "2i", 0.0849, 0.3507, 0.0528], ["H", "2i", 0.0966, 0.5072, 0.2955], ["H", "2i", 0.1166, 0.5741, 0.8951], ["H", "2i", 0.1207, 0.2634, 0.7066], ["H", "2i", 0.145, 0.033, 0.233], ["H", "2i", 0.225, 0.917, 0.688], ["H", "2i", 0.2655, 0.027, 0.8779], ["H", "2i", 0.3055, 0.6487, 0.596], ["H", "2i", 0.329, 0.7224, 0.3355], ["H", "2i", 0.3328, 0.319, 0.4475], ["H", "2i", 0.3671, 0.0978, 0.4744], ["H", "2i", 0.4267, 0.6575, 0.0282], ["H", "2i", 0.4532, 0.692, 0.7304], ["H", "2i", 0.4833, 0.9539, 0.8832], ["H", "2i", 0.4954, 0.6211, 0.1664], ["N", "2i", 0.1344, 0.039, 0.3225], ["N", "2i", 0.1962, 0.6707, 0.1502], ["N", "2i", 0.3601, 0.9493, 0.7055]]}}, "measured": ["Measured at 150 K: a = 6.273 Å, b = 6.499 Å, c = 10.715 Å, α = 99.75°, β = 93.11° and γ = 110.41° (Knight and Fallis, Acta Crystallographica E, 2010; COD 2226299). The relaxed volume is 5.9% smaller. In the measured cell, the relaxed fractional coordinates put every atom but H within 0.06 Å of its measured place, and every H within 0.30 Å. A measured place of H is often rough, above all where it was found with X-rays, which hardly see H and put it too near the atom that it is bonded to."], "notes_on_the_results": {"notes": ["DFT reaches this structure both by itself and after a learned potential has taken the relaxation's first steps. No distortion of lower symmetry was looked for, except any that an order of spins or orbitals brings, so the crystal may be unstable against one.", "Its volume ends 6% smaller than in the measured structure from which it began. The calculation leaves out thermal and zero-point expansion.", "The strongest bonds, judged by their lengths, form separate C₁₄H₃₂N₆ groups, and the shortest contact between those is H–N at 2.05 Å. Between atoms other than H it is N–N at 3.02 Å.", "No moments survive from a start with parallel spins.", "The band gap is indirect, from a point near k = (0.53, −0.19, 0.25) to the zone-boundary point k = (0, 0.5, −0.5). The least direct gap lies at the zone-boundary point k = (0.5, −0.5, 0.5). Here k is in the reciprocal axes of the conventional cell."]}, "run_times": {"relaxation_and_ground_state": ["The learned potential PET-MAD, first guess at the structure, which DFT may not use (52 atoms): 37 s on 4 vCPUs (AMD EPYC).", "r²SCAN+rVV10 single point, 2 runs (52 atoms, 24 k-points, spin-polarised): 4 to 7 s each on 16 vCPUs (AMD EPYC).", "r²SCAN+rVV10 relaxation, 4 runs (52 atoms): from 9 s (18 k-points, 5 steps) to 14 s (24 k-points, 11 steps) on 16 vCPUs (AMD EPYC), summing to 44 s.", "r²SCAN+rVV10 single point with band energies, 2 runs (52 atoms, 24 k-points): 10 s (bands at 38 k-points) and 11 s (bands at 77 k-points) on 16 vCPUs (AMD EPYC).", "Together these used 23 vCPU-minutes."]}}